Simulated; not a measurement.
{"formula": "CsNO2", "space_group": "P3_121", "property": "point defect", "of": {"defect": "Sm on Cs's site"}, "method": {"name": "r²SCAN supercell at one k-point, searched from several starting structures in PBEsol, corrected for its size, and set against HSE06's band edges, with the 4f electrons of Sm held in the core, as many as Sm³⁺ has", "program": "VASP 6.6.1, with our DFT code for the band edges and the permittivity, and pydefect 0.10.1 for the correction", "known_error": "This sort of defect wasn't checked systematically, but donors' levels deeper than 0.1 eV were 0.4 eV from measured ones on average, and anion vacancies' 0.6 eV; any level at which the 4f shell of Sm gains or loses an electron is missing, and so is any charge that needs one; formation energies were 0.5 eV off for Schottky and Frenkel pairs, nearly all in halides, and a like calculation of neutral oxygen vacancies was 0.8 eV off."}, "notes": ["Charges from +2 to −2 were calculated, in a supercell of 48 atoms whose images lie 9.9 Å apart. There, at one mean-value k-point, away from Γ, VASP relaxed 20 defect structures with PBEsol, and then, with r²SCAN, the best at each charge that the defect held. A relaxation stops, often at its first step in the second functional, once it is predicted to gain under 4 meV more in the first or 8 meV in the second, and that gain is counted. One that runs out of steps may have up to 50 meV left. The size correction (after Kumagai and Oba) uses a static permittivity of 6.1 to 6.8 by axis.", "Each charge's spin was chosen at a k-point that splits degenerate levels, and in PBEsol unless another came close there, so a higher one may be the true one. Only the nearest neighbours are listed, so longer bonds may be left out.", "The remaining notes are on the crystal's structure and ground state.", "The gap in r²SCAN is typically 20 to 30% too narrow, by our tests."], "caution": "Some of these results are doubtful; see the notes after them.", "structure": {"cell": {"a": 5.934, "c": 7.889}, "sites": [["Cs", "3a", 0.303, 0, "1/3"], ["N", "3b", 0.3166, 0, "5/6"], ["O", "6c", 0.1087, 0.4847, 0.0524]], "relaxed_in": "r²SCAN", "starting_structure": "a calculated one from the Materials Project"}, "values": {"stable_charges": null, "transition_levels": null, "formation_energy_with_fermi_level_at_valence_band_top_eV": null, "formation_energy_with_fermi_level_in_mid_gap_eV": null}, "ground_state": {"method": "r²SCAN", "program": "our DFT code", "energy_above_hull_meV_per_atom": 0, "magnetic_order": "none"}, "notes_on_the_results": {"notes": ["The band edges are HSE06's, by our DFT code, 4.3 eV apart. Aligned by the mean electrostatic potential, HSE06's valence-band top lies 0.87 eV below r²SCAN's, and its conduction-band bottom 0.64 eV above r²SCAN's, whose gap is 2.79 eV with the supercell's settings. Unless it is said below, a deep level stays put while those edges move, so its depth changes by that edge's shift.", "The defect's levels aren't settled, since at a charge of +1, 0, −1 and −2 the whole cell rearranged. Started from the same rearrangement, the perfect supercell gains nothing that matters in PBEsol, so the rearrangement is the defect's own, and reaches too far for this cell.", "The study goes on without counting those runs of the defect, so none of the numbers below is settled. That leaves no calculated state at a charge of −1 and −2, though one there may be stable. It may lie far lower, so any formation energy below may be far too high, and any charge beyond those that were calculated is a guess. As the Fermi level rises through the gap, the defect's charge goes from +2 to +1, then 0. (+2/+1) lies 1.52 eV above the valence-band top and 2.78 eV below the conduction-band bottom: its electron traps itself on and around one N (one with 2 O neighbours). That comes from the closed shell's own orbital, counted from the band edge, which avoids the self-interaction that spreads such a carrier. This level moves with that edge, so HSE06's shift is no part of its depth. (+1/0) isn't settled: it comes out 4.03 eV above the valence-band top and 0.27 eV below the conduction-band bottom, but would move towards the trapped electron's level by as much as that one is too deep. The crossing (+2/0) doesn't depend on that, and lies 2.77 eV above the valence-band top.", "At a charge of +2, it has 6 O at 2.39 to 2.45 Å and 4 N at 2.71 to 3.32 Å, where Cs had 8 O at 3.09 to 3.47 Å and 4 N at 3.45 to 3.76 Å (of which 2 O are now 4.29 to 4.32 Å away), and 4 O atoms have moved 1.5 to 1.8 Å off their sites. At a charge of 0, with two unpaired electrons and 46% of the atoms' spin on two N, it has 6 O at 2.23 to 2.53 Å and 1 N at 2.91 Å, where Cs had 8 O at 3.09 to 3.47 Å and 4 N at 3.45 to 3.76 Å (of which 3 N are now 4.28 to 4.75 Å away and 2 O are now 4.40 to 4.78 Å away), and lies 1.1 Å off the site, and 2 O atoms have moved 1.1 to 1.4 Å towards the defect's site. At a charge of +1 the defect has the trapped electron. 42% of its orbital is on one N, with 51% in all on two O nearby. The N's 2 bonds to O, of 1.26 Å, lengthen by between 0.05 and 0.12 Å. The N moves 0.43 Å relative to those neighbours.", "Formation energy, not settled: 3.68 eV with the Fermi level in mid-gap (0.01 eV at the valence-band top and 5.56 eV at the conduction-band bottom), with chemical potentials, counted from the elements at 0 K, of −7.44 eV for Sm and −1.02 eV for Cs, in equilibrium with solid CsNO₃, solid Cs₃NO₄ from the Materials Project and solid CsSmO₂ from the Materials Project. By these energies the crystal can't form from N₂ and O₂ at 1000 K and 1 bar (−1.03 eV for N and −1.10 eV for O), so the growth that needs the least of those gases is taken, whether or not it is the best.", "At a charge of +1 the defect can capture a hole from the valence-band top, which frees 1.52 eV. Its luminescence isn't settled, since its levels aren't, so these numbers are only for information. The atoms then move, by 9.0 amu^½ Å in mass-weighted distance, and give 1.36 eV to phonons, so the emission peaks at 0.16 eV. Of that relaxation, 0.47 eV is the correction for the cell's size, mostly for the ions' polarisation beyond it. The motion and its forces are only those within the cell. By the forces that set off that motion, the phonons' mean energy is 100 meV, and so the Huang–Rhys factor is 14. That makes the band 0.87 eV wide at half its height in the cold, and 0.89 eV at 300 K. The two states' parabolas cross 0.00 eV up, which is the classical barrier to capture without light. Any error in HSE06's gap passes into these energies.", "At a charge of +2, +1, 0, −1 and −2 at least one starting structure didn't settle, or rearranged the whole cell, and is left out. The spin isn't settled, since with no unpaired electrons the charge of 0 lies only about 0.13 eV higher than with two. The 4f electrons of Sm are held in the core, so any band edge, level or trapping that they would bring is left out. Not every starting structure settled in the search for a distortion that traps an electron at a charge of +2, so a lower state at a charge of +1 may have been missed.", "These further numbers aren't settled. States at a charge of +1, 0, −1 and −2 aren't counted, since the whole cell rearranged. If they are counted, then by r²SCAN's own states, at +2, +1, 0, −1 and −2, without the trapped one, (+2/+1) lies 2.08 eV below the conduction-band bottom, (+1/−1) lies 1.08 eV below the conduction-band bottom, the uncounted state at a charge of 0 misses being stable by 0.18 eV and the uncounted state at a charge of −2 misses being stable by 1.51 eV. A carrier in a wide orbital is counted from its band edge there, and moves with it from r²SCAN to HSE06. The energy of so spread an electron depends on the cell. At its one k-point, the perfect crystal's lowest empty level lies 0.00 eV above the conduction-band bottom. At a charge of +1 the search for a trapped electron found one that is bound by 2.90 eV, but its level reached the gap's other edge, where this method can't follow it. The distortion that traps the electron costs 1.32 eV, so that its light would peak at 0.07 eV."]}, "run_times": {"this_property": ["Our DFT code, r²SCAN single point (12 atoms, 36 k-points): 9 s on 4 vCPUs (Intel Xeon).", "Our DFT code, HSE06 single point with band energies (12 atoms, 36 k-points, bands at 3 k-points): 27 s on 16 vCPUs (AMD EPYC).", "Our DFT code, r²SCAN single point with band energies (12 atoms, 100 k-points, bands at 4 k-points): 20 s on 4 vCPUs (Intel Xeon).", "Our DFT code, r²SCAN DFPT Γ-point phonons, permittivity and Born charges with their ground state (12 atoms, 100 k-points, further k-points of its own for the field's response): 17 s on 16 vCPUs (AMD EPYC).", "pydefect, finite-size charge corrections, 28 runs: 1 to 5 s each on 4 vCPUs (AMD EPYC), summing to 76 s.", "Its runs, timed or not, include those on the perfect crystal, and any on an element, but not those behind its hull of competing phases."]}}